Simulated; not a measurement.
{"film": "amorphous InGaZnO₄ (cooled at 3 K/ps)", "defect": "an oxygen vacancy", "method": "Plane-wave PAW DFT in VASP 6.6.1, with the potentials In_d, Ga_d_GW, Zn, O and H, at 450 eV, in a periodic amorphous cell of about 72 metal atoms, made self-consistent at the one k-point (¼, ¼, ¼). Each run begins with a rough one in PBEsol, which in a charged cell gives a BRMIX warning, as it starts from neutral atoms. Every run is a single point at a structure that r²SCAN relaxed in our DFT code, in a cell that a learned potential had quenched. A defect's structure is a minimum from a search about one site. It needn't be the lowest there, nor its charge the stable one. The cell has one defect for about 100 O, and a uniform background cancels any charge. Its O are matched to the perfect film's by the least movement, which also names any vacant site, and a distance from the defect is from the nearest of that site and its H. r²SCAN and LAK are meta-GGAs, and HSE06 is a screened hybrid. A hyperfine coupling, as ESR or ENDOR sees it, is between the cell's one unpaired electron and a nucleus, with the atoms at rest, scalar relativity and no spin–orbit coupling. It has an isotropic (Fermi contact) part and a dipolar one, and its principal values include both. The core's polarisation is included for O, and left out for the metals. The nuclear g-factors are 5.586 for ¹H, −0.758 for ¹⁷O, 1.231 for ¹¹⁵In, 1.344 for ⁶⁹Ga and 0.350 for ⁶⁷Zn, from PySCF's table. An atom's spin is that within its own sphere, so the atoms' spins add up to less than one, and H's small sphere holds only about 37% of a neutral H atom's. The spread is the share of the atoms over which the spin lies, by the participation ratio of their spins' sizes. The pattern's standard deviation is that in field of all the ESR lines together, resolved splittings included, from the couplings of all the cell's In, Ga and H, taken as those isotopes, over all directions, at a g of 2 and in a much greater field. It isn't one line's width, and where one nucleus gives most of it, ESR may see separate lines. In, Ga and Zn count as bonded to O within 2.65, 2.35 and 2.5 Å, and to H within 2.45, 2.2 and 2.25, and H to O within 1.3.", "film's_making": "The film is modelled by 8 cubic, periodic and stoichiometric cells of 168 atoms, with no surface and no hydrogen of their own. A learned potential cooled each from a melt, at 3 K/ps from 1,900 to 700 K, at no pressure. r²SCAN relaxed the cells to zero pressure, though a cube keeps a shear stress of about 1 GPa, and aged them: it put a vacancy (neutral, and +2) or a proton at each O, or a hydride beside each metal atom, relaxed, undid that and relaxed again, and kept any form that was over 0.04 eV lower with no O–O or metal–metal bond. A wider search can still find lower ones. A sputtered or ALD film isn't made so, and its structure may differ.", "known_errors": "Such a form is almost never the stable one, and many sites have none. Of about 2,100, 99% lay over the mean of the two neighbouring charges in HSE06, and a neutral H atom by 1.7 to 3.2 eV. In eight small radicals in r²SCAN, each element's largest principal values were on average within 3% of those of PySCF with all electrons. In another, whose spin lies in a p orbital of O, r²SCAN's isotropic part there was 50% too large, and HSE06's 4%. At a Zn with spin in its d shell, the core's term that is left out can exceed the isotropic coupling. In six defects' cells in r²SCAN, four k-points moved the largest isotropic coupling by at most 3%, though in three the gap closed, so a larger cell, which wasn't tried, might not hold the electron so. LAK's and HSE06's values are at r²SCAN's structure, and would differ at their own. No second code has repeated a film.", "lab_check": "Against the largest principal values at ten nuclei, of interstitial Zn in ZnSe, H in CaF₂, muonium in MgO and the radicals ZnH, GaO and InO, HSE06's median miss was 5%, with eight within 30%, which passes our bars of 15% and three quarters. r²SCAN's was 5%, and LAK's 6%. But the only Ga and In among them, in GaO and InO, were 46 and 68% too small in HSE06, 30 and 44% in r²SCAN, and 10 and 12% in LAK. We found no measured coupling of a vacancy, or in a film.", "series": "Hyperfine couplings: oxygen vacancies in amorphous InGaZnO₄ (cooled at 3 K/ps)", "cell": {"name": "cell 4, site 98", "atoms_with_no_defect": "In24 Ga24 Zn24 O96", "side_Å": 12.76, "film's_density_g/cm³": 5.88}, "charge": "+1", "metals_about_the_vacant_site_in_the_perfect_film": "InGaZn", "atoms_within_4_Å_of_the_defect_or_described_below,_by_their_numbers_in_this_cell,_xyz_in_Å": "the vacant site: 0.00 0.00 0.00; Ga 31: 0.00 0.23 -1.60; Zn 53: -1.45 -0.18 1.10; O 130: -1.49 -0.74 -0.94; In 5: 1.84 -0.51 0.44; O 94: 1.75 1.15 -1.14; O 131: -0.63 1.14 2.39; O 95: -0.61 1.89 -2.17; O 139: 1.33 -2.47 1.28; O 80: 2.26 -1.91 -1.44; O 161: 1.25 2.76 1.35; O 121: -1.67 -1.67 2.37; Zn 55: -1.33 -2.68 -1.58; O 82: 0.28 -0.16 -3.37; O 83: -3.28 0.33 0.81; In 7: 0.86 3.10 -1.07; O 81: 2.19 -0.24 2.61; Ga 43: -3.30 -0.04 -1.00; Ga 36: -0.69 3.03 1.66; O 155: -0.92 -3.43 0.25; O 162: -0.95 3.48 -0.09; Ga 25: -0.31 -3.04 2.04; O 105: 3.78 0.20 0.46; In 21: 1.43 1.57 3.22; Zn 64: 1.73 -3.56 -0.37; In 1: 4.09 1.49 -1.13", "electrons": "one more than O²⁻, OH⁻, H⁻ and H₂ need", "spin's_spread": {"r²SCAN": 0.06, "LAK": 0.054, "HSE06": 0.05}, "atom_with_the_most_spin_in_its_sphere": {"r²SCAN": "In 5", "LAK": "In 5", "HSE06": "In 5"}, "nuclei,_which_are_any_H_and_the_atoms_with_the_most_spin_or_contact_density": [{"nucleus": "¹¹⁵In of atom 5", "neighbours": "O at 2.07, 2.19, 2.22, 2.29 and 2.38 Å; nearest metal Ga at 2.84 Å", "from_the_defect_Å": 1.95, "in_the_perfect_film": "O at 2.03, 2.06, 2.29, 2.31, 2.32 and 2.34 Å; nearest metal Zn at 3.20 Å", "moved_from_there_Å": 0.2, "spin_in_s,_p_and_d": {"r²SCAN": "0.077 0.049 0.009", "LAK": "0.082 0.058 0.007", "HSE06": "0.092 0.051 0.010"}, "isotropic_coupling_MHz": {"r²SCAN": 2368, "LAK": 2353, "HSE06": 2605}, "principal_values_MHz": {"r²SCAN": [2310, 2314, 2479], "LAK": [2289, 2292, 2479], "HSE06": [2543, 2545, 2728]}}, {"nucleus": "¹⁷O of atom 94", "neighbours_(and_how_many_O_each_metal_has)": "Ga at 2.03 Å (4 O), In at 2.15 Å (6 O), In at 2.29 Å (5 O), In at 2.37 Å (6 O)", "from_the_defect_Å": 2.38, "in_the_perfect_film": "In at 2.05 Å (6 O), In at 2.06 Å (6 O), In at 2.34 Å (6 O)", "moved_from_there_Å": 0.4, "spin_in_s,_p_and_d": {"r²SCAN": "0.014 0.098 0.000", "LAK": "0.014 0.104 0.000", "HSE06": "0.015 0.103 0.000"}, "isotropic_coupling_MHz": {"r²SCAN": -125, "LAK": -128, "HSE06": -133}, "principal_values_MHz": {"r²SCAN": [-105, -106, -164], "LAK": [-109, -110, -166], "HSE06": [-111, -112, -175]}}, {"nucleus": "¹⁷O of atom 130", "neighbours_(and_how_many_O_each_metal_has)": "Ga at 1.89 Å (4 O), Ga at 1.94 Å (4 O), Zn at 2.05 Å (4 O), Zn at 2.12 Å (4 O)", "from_the_defect_Å": 1.91, "in_the_perfect_film": "Ga at 1.81 Å (4 O), Ga at 1.84 Å (4 O), Zn at 1.92 Å (4 O)", "moved_from_there_Å": 0.83, "spin_in_s,_p_and_d": {"r²SCAN": "0.012 0.057 0.000", "LAK": "0.012 0.063 0.000", "HSE06": "0.013 0.054 0.000"}, "isotropic_coupling_MHz": {"r²SCAN": -112, "LAK": -116, "HSE06": -114}, "principal_values_MHz": {"r²SCAN": [-100, -101, -135], "LAK": [-104, -104, -139], "HSE06": [-102, -103, -137]}}, {"nucleus": "⁶⁹Ga of atom 31", "neighbours": "O at 1.84, 1.85, 1.89 and 2.03 Å; nearest metal Ga at 2.73 Å", "from_the_defect_Å": 1.61, "in_the_perfect_film": "O at 1.81, 1.81, 1.84 and 1.85 Å; nearest metal Ga at 2.79 Å", "moved_from_there_Å": 0.58, "spin_in_s,_p_and_d": {"r²SCAN": "0.031 0.029 0.008", "LAK": "0.031 0.029 0.007", "HSE06": "0.032 0.030 0.009"}, "isotropic_coupling_MHz": {"r²SCAN": 614, "LAK": 618, "HSE06": 606}, "principal_values_MHz": {"r²SCAN": [593, 593, 657], "LAK": [592, 595, 667], "HSE06": [584, 585, 650]}}, {"nucleus": "⁶⁷Zn of atom 53", "neighbours": "O at 1.92, 1.97, 2.01 and 2.12 Å; nearest metal Ga at 2.80 Å", "from_the_defect_Å": 1.83, "in_the_perfect_film": "O at 1.89, 1.90, 1.99 and 2.06 Å; nearest metal In at 2.95 Å", "moved_from_there_Å": 0.19, "spin_in_s,_p_and_d": {"r²SCAN": "0.006 0.005 0.005", "LAK": "0.005 0.004 0.006", "HSE06": "0.006 0.006 0.004"}, "isotropic_coupling_MHz": {"r²SCAN": 26.7, "LAK": 21.7, "HSE06": 27.4}, "principal_values_MHz": {"r²SCAN": [24.4, 25.9, 29.9], "LAK": [19.2, 20.6, 25.3], "HSE06": [25.0, 26.3, 30.7]}}, {"nucleus": "¹¹⁵In of atom 1", "neighbours": "O at 2.07, 2.08, 2.21, 2.27, 2.31 and 2.37 Å; nearest metal Zn at 3.06 Å", "from_the_defect_Å": 4.49, "in_the_perfect_film": "O at 2.05, 2.06, 2.13, 2.25, 2.25 and 2.43 Å; nearest metal Zn at 2.95 Å", "moved_from_there_Å": 0.1, "spin_in_s,_p_and_d": {"r²SCAN": "0.005 0.003 0.001", "LAK": "0.004 0.003 0.001", "HSE06": "0.005 0.003 0.001"}, "isotropic_coupling_MHz": {"r²SCAN": 147, "LAK": 114, "HSE06": 135}, "principal_values_MHz": {"r²SCAN": [143, 144, 155], "LAK": [110, 111, 122], "HSE06": [131, 131, 143]}}], "ESR_pattern's_standard_deviation_mT": {"whole": {"r²SCAN": 245.2, "LAK": 243.3, "HSE06": 269.1}, "without_the_nucleus_that_adds_most": {"r²SCAN": 31.8, "LAK": 28.9, "HSE06": 30.2}}, "run_times": ["r²SCAN single point with spin, and hyperfine couplings, in VASP (167 atoms): 2,399 s on 16 vCPUs (AMD EPYC).", "LAK single point with spin, and hyperfine couplings, in VASP (167 atoms): 3,324 s on 16 vCPUs (AMD EPYC).", "HSE06 single point with spin, and hyperfine couplings, in VASP (167 atoms): 5,150 s on 32 vCPUs (AMD EPYC)."]}